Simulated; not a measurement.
{"formula": "WB", "space_group": "I4_1/amd", "property": "relaxed structure and ground state", "method": {"name": "r²SCAN0", "program": "dft", "in_general": "The crystal is relaxed with density functional theory in a plane-wave PAW code, using r²SCAN0, a hybrid of r²SCAN with a quarter of exact exchange, with spin. DFT starts from a learned potential's guess (PET-MAD or PET-OMat) where that lies near the starting structure, and from the starting structure too where the guess goes far. A few collinear magnetic orders are tried wherever a moment survives, and the relaxation keeps the starting symmetry unless such an order lowers it. All this is at 0 K, for perfectly ordered crystals, without zero-point energy, spin–orbit coupling, a Hubbard U or long-range dispersion forces. Here r²SCAN relaxes each crystal first and searches its magnetic orders. r²SCAN0 then relaxes it again on a coarser k-mesh, and its energy is corrected to the usual mesh by the change that r²SCAN shows between the two. In HSE06, where we tested it, that leaves an error of about 2 meV per atom in an insulator, and up to 20 in a metal. Where both functionals give a crystal no moments and a gap of over 0.15 eV, and r²SCAN shows that the coarser mesh displaces its structure, that is corrected in the same way."}, "notes": ["r²SCAN0 began from r²SCAN's result, and ran on a coarser k-mesh. Its energy is corrected to the usual mesh by the change that r²SCAN shows between the two, which in a metal leaves it uncertain by 5 to 20 meV per atom."], "structure": {"origin_choice": 2, "cell": {"a": 3.113, "c": 16.826}, "sites": [["W", "8e", 0, 0.25, 0.0718], ["B", "8e", 0, 0.25, 0.2185]], "relaxed_in": "r²SCAN0", "starting_structure": "a measured one from the Crystallography Open Database", "before_relaxation": {"space_group": "I4_1/amd", "origin_choice": 2, "cell": {"a": 3.115, "c": 16.93}, "sites": [["W", "8e", 0, 0.25, 0.072], ["B", "8e", 0, 0.25, 0.227]]}}, "values": {"volume_Å3_per_atom": 10.19, "density_g_per_cm3": 15.86, "formation_energy_eV_per_atom": -0.396, "band_gap_eV": 0.0, "magnetic_order": "none"}, "measured": ["Measured at an unlisted temperature: a = 3.115 Å and c = 16.930 Å (Wyckoff, Crystal Structures, volume 1, 1963; COD 9008954). The relaxed volume is 0.7% smaller. In the measured cell, the relaxed fractional coordinates put every atom within 0.15 Å of its measured place. One B atom's 2 nearest B in the measured crystal lie at a mean of 1.74 Å, and in the relaxed one the same atoms lie at a mean of 1.88 Å. Either the calculation or the measurement may be at fault, since published coordinates are often much less sure than the cell."], "notes_on_the_results": {"notes": ["Relaxed WB: space group I4_1/amd, 8 atoms in the primitive cell, 10.19 Å³ per atom, 15.86 g/cm³", "Neighbours: W has 7 B (4 at 2.30, 2 at 2.33 and 1 at 2.47 Å) and 10 W (4 at 2.84, 2 at 2.87 and 4 at 3.11 Å). B has 2 B at 1.88 Å (111° apart) and 7 W (4 at 2.30, 2 at 2.33 and 1 at 2.47 Å).", "Formation energy: −0.396 eV per atom, from bcc W (space group Im-3m) and α-rhombohedral B (space group R-3m).", "Magnetism: no moments. No lower state with moments came from a search in r²SCAN, or from a start with high spins in r²SCAN0.", "r²SCAN had relaxed the crystal to 10.34 Å³ per atom.", "Band gap (r²SCAN0): none, so it is a metal."]}, "run_times": {"this_calculation": ["r²SCAN single point, 7 runs (8 atoms): from 5 s (144 k-points) to 10 s (1,024 k-points) on 4 vCPUs, summing to 51 s.", "r²SCAN relaxation (8 atoms, 576 k-points, 6 steps): 10 s on 4 vCPUs (AMD EPYC).", "r²SCAN0 single point, 3 runs (8 atoms, 144 k-points): from 12 min to 36 min (spin-polarised) on 16 vCPUs (AMD EPYC), summing to 70 min.", "r²SCAN0 relaxation (8 atoms, 144 k-points, 6 steps): 50 min on 16 vCPUs (AMD EPYC).", "Together these used 32 vCPU-hours."]}}